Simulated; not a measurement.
{"formula": "HgIn2Te4", "space_group": "I-42m", "property": "the elastic constants, and the bulk, shear and Young's moduli, in a hybrid", "method": {"name": "small strains in a hybrid, starting from the crystal as relaxed in r²SCANh", "program": "dft", "run_in": "r²SCANh", "as_run": ["The DFT code strained the relaxed crystal in r²SCANh. Its stresses are corrected for a coarse k-mesh by runs of r²SCAN."], "in_general": "The crystal is strained slightly along each independent direction, in the hybrid that relaxed it and its own magnetic order. Each cell's atoms are relaxed on a coarse k-mesh, and r²SCAN's change of stress on a fine one corrects for that, except in a magnetic or correlated insulator, or where a strain nearly closes r²SCAN's gap. The moduli are Hill's means at 0 K. The DFT code relaxes the crystal and each strained cell's atoms, and gives the stresses. Our own scripts combine them and fit the constants.", "caveats": ["Two orderings of Hg and In have been reported. This is the one in I-42m, and the one in I-4 is calculated apart."]}, "notes": ["The DFT code strained the relaxed crystal in r²SCANh. Its stresses are corrected for a coarse k-mesh by runs of r²SCAN."], "values": {"bulk_modulus_in_GPa": 28, "shear_modulus_in_GPa": 15, "Young's_modulus_in_GPa": 38}, "structure": {"cell": {"a": 6.252, "c": 12.809}, "sites": [["Hg", "2a", 0, 0, 0], ["In", "4d", 0, 0.5, 0.25], ["Te", "8i", 0.2752, 0.2752, 0.1153]], "relaxed_in": "r²SCANh", "starting_structure": "a guess, made by ordering Hg and In as in a defect stannite, in the cell of an entry of the Crystallography Open Database"}, "notes_on_the_results": {"notes": ["Elastic constants in GPa (atoms relaxed under strains of about 1%, x along a and y in the plane of a and b): C₁₁ = 41.0, C₁₂ = 26.3, C₁₃ = 19.5, C₃₃ = 38.2, C₄₄ = 18.4, C₆₆ = 25.8.", "A polycrystal, by Hill's mean: bulk modulus 27.7 GPa, shear modulus 14.7 GPa, Young's modulus 37.6 GPa, Poisson's ratio 0.27.", "Held at the hybrid's lattice and not its own, and with its atoms relaxed, r²SCAN gives a bulk modulus of 27.8 GPa and a shear modulus of 14.3 GPa."]}, "run_times": {"this_calculation": ["r²SCAN relaxation in a fixed cell for the elastic constants (7 atoms, 200 k-points, 3 steps): 76 s on 4 vCPUs (Intel Xeon).", "r²SCAN relaxation in a fixed cell for the elastic constants, 4 runs (7 atoms, 200 k-points): from 30 s (5 steps) to 82 s (6 steps) on 16 vCPUs, summing to 4.4 min.", "r²SCANh relaxation in a fixed cell for the elastic constants, 4 runs (7 atoms, 32 k-points, 3 steps): 2.4 to 5.6 min each on 16 vCPUs, summing to 17 min.", "r²SCAN single point for the elastic constants, 8 runs (7 atoms): from 4 s (32 k-points) to 15 s (200 k-points) on 4 vCPUs (AMD EPYC), summing to 72 s.", "Together these used 5.8 vCPU-hours."]}}